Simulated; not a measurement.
{"material": "Al0.75Sc0.25N with Mg on 8.33% of the cation sites and Si on 8.33% of the cation sites, stress-free", "series": ["Wurtzites with 4 Mg on cation sites and 4 Si on cation sites, in a cell of 48 formula units, stress-free: the host changes", "Al0.75Sc0.25N with 4 Mg on cation sites and 4 X on cation sites, in a cell of 48 formula units, stress-free: the element X changes", "Al0.75Sc0.25N with n Mg on cation sites and n Si on cation sites, in a cell of 48 formula units, stress-free: the number n changes", "Al0.75Sc0.25N with 4 X on cation sites and 4 Si on cation sites, in a cell of 48 formula units, stress-free: the element X changes"], "method": "Plane-wave PAW DFT in our DFT code, with static nuclei, in a neutral periodic cell of 48 formula units, Al28Sc12Si4Mg4N48. Structures were searched with the learned potential PET-MAD, which also proposed the steps, and relaxed on r²SCAN+rVV10's forces at the k-point (¼, ¼, ¼). Values in r²SCAN, PBEsol and LDA are each relaxed again in that functional, on its own lattice, and HSE06's are single points on the r²SCAN+rVV10 structures. Energies, gaps and charges are taken on four k-points that include Γ, after a search for lower electronic states, which also tries spin in the main method, and in the others if the gap is narrow. A gap is between the last filled and the first empty level there, a defect's included. The smooth cutoff is centred at 570 eV, or 510 eV in HSE06. The cell's size and c/a are free, and it keeps its hexagonal or cubic shape. The cations are in one fixed quasi-random arrangement. Coordinations are Hoppe's effective ones, with their weighted bond lengths. The layered structure is the wurtzite's own cell, relaxed with each column's mean buckling held at zero, so it needn't be a minimum. Rock salt and zinc blende have a quasi-random arrangement of their own. Two cells' levels are lined up by the mean electrostatic potential at their N atoms. There is no vibrational, surface or interface energy.", "known_errors": ["The checks against measurements give mean differences, for r²SCAN+rVV10 unless another method is named. Our marks were set beforehand. A value's is in brackets, and changes between compositions or stresses have to be within 50% of their size, with 80% going the right way.", "The lattice constant a, against AlScN and GaScN films: 0.8% off on 13 values (mark 1%); the changes are 31% off; 9 of 9 go the right way. This met our marks.", "The ratio c/a, against AlScN, AlBN, GaScN and ZnMgO films: 0.9% off on 20 values (mark 1.5%); the changes are 33% off; 12 of 12 go the right way. This met our marks.", "The HSE06 gap, against AlScN, AlBN, AlYN and ZnMgO films: 12% off on 13 values (mark 10%); the changes are 39% off; 7 of 8 go the right way. This missed our marks.", "The dopant's share past which rock salt is lower than wurtzite, against where it first appears in films: 33% off on 4 values (mark 25%). This missed our marks. It's 49% against 35 to 40% in AlScN, 37% against 58% in ZnMgO, and 19% against 30% in AlCrN.", "Other dopants weren't checked, nor the effects of vacancies or strain.", "VASP's r²SCAN+rVV10 differs by 1% on 7 energies (of 339 meV per formula unit on average).", "In undoped crystals, on 33 energies (of 350 meV per formula unit on average), the differences from the RPA are 3% for r²SCAN+rVV10, 5% for r²SCAN, 9% for PBEsol, 6% for LDA and 4% for HSE06.", "A doped cell's stress-free phases are searched twice, the second time harder. So a lower form may remain.", "Another quasi-random arrangement of the dopants changed 36 energies between phases by 5% on average, and 27 meV per formula unit at most."], "energy_over_the_wurtzite_phase_meV_per_formula_unit": {"layered hexagonal (held flat)": {"r²SCAN+rVV10": 122.1, "r²SCAN": 132.6, "PBEsol": 84.1, "LDA": 74.9, "HSE06": 120.7, "methods_agree_on_the_sign": "yes"}, "rock salt": {"r²SCAN+rVV10": 195.3, "r²SCAN": 239.7, "PBEsol": 109.9, "LDA": 87.1, "HSE06": 201.3, "methods_agree_on_the_sign": "yes"}, "zinc blende": {"r²SCAN+rVV10": 112.7, "r²SCAN": 111.6, "PBEsol": 103.4, "LDA": 106.9, "HSE06": 116.0, "methods_agree_on_the_sign": "yes"}}, "lowest_of_these": {"r²SCAN+rVV10": "wurtzite", "r²SCAN": "wurtzite", "PBEsol": "wurtzite", "LDA": "wurtzite", "HSE06": "wurtzite"}, "changes": {"from": "AlN with Sc on 25% of the cation sites, stress-free", "the layered hexagonal (held flat) phase's energy over the wurtzite phase's, in meV per formula unit": {"r²SCAN+rVV10": 10.5, "r²SCAN": 10.3, "PBEsol": 9.3, "LDA": 8.5, "HSE06": 11.0, "methods_agree_on_the_sign": "yes"}, "the rock salt phase's energy over the wurtzite phase's, in meV per formula unit": {"r²SCAN+rVV10": 37.6, "r²SCAN": 37.3, "PBEsol": 35.4, "LDA": 33.7, "HSE06": 41.0, "methods_agree_on_the_sign": "yes"}, "the zinc blende phase's energy over the wurtzite phase's, in meV per formula unit": {"r²SCAN+rVV10": 12.9, "r²SCAN": 12.7, "PBEsol": 10.0, "LDA": 10.4, "HSE06": 12.3, "methods_agree_on_the_sign": "yes"}, "the wurtzite phase's gap, in eV": {"r²SCAN+rVV10": -0.87, "r²SCAN": -0.9, "PBEsol": -0.77, "LDA": -0.76, "HSE06": -0.82, "methods_agree_on_the_sign": "yes"}, "the wurtzite phase's last filled and first empty levels, in eV": {"HSE06": [0.54, -0.28]}}, "phases": {"wurtzite": {"search": "PET-MAD relaxed 51 starts, of which 51 kept this phase, and r²SCAN+rVV10 refined 2.", "r²SCAN+rVV10": {"a_A": 3.23, "c_A": 4.987, "c_over_a": 1.544, "mean_u": 0.3927, "least_and_most_buckling_of_a_column_A": [0.31, 0.65], "volume_per_cation_site_A3": 22.53, "by_element": {"Al": {"coordination": 3.9, "bond_A": 1.897, "bader_charge_e": 2.49}, "Si": {"coordination": 3.9, "bond_A": 1.778, "bader_charge_e": 3.14}, "Sc": {"coordination": 4.0, "bond_A": 2.077, "bader_charge_e": 1.88}, "Mg": {"coordination": 4.0, "bond_A": 2.058, "bader_charge_e": 1.7}, "N": {"coordination": 3.6, "bond_A": 1.917, "bader_charge_e": -2.33}}}, "r²SCAN": {"a_A": 3.233, "c_A": 5.001}, "PBEsol": {"a_A": 3.236, "c_A": 4.979}, "LDA": {"a_A": 3.212, "c_A": 4.929}, "gap_eV": {"r²SCAN+rVV10": 3.06, "r²SCAN": 3.07, "PBEsol": 2.66, "LDA": 2.64, "HSE06": 3.99}}, "layered hexagonal (held flat)": {"r²SCAN+rVV10": {"a_A": 3.4, "c_A": 4.252, "c_over_a": 1.25, "mean_u": 0.5, "least_and_most_buckling_of_a_column_A": [0.0, 0.0], "volume_per_cation_site_A3": 21.29, "by_element": {"Al": {"coordination": 4.5, "bond_A": 1.964, "bader_charge_e": 2.51}, "Si": {"coordination": 4.3, "bond_A": 1.839, "bader_charge_e": 3.12}, "Sc": {"coordination": 4.8, "bond_A": 2.106, "bader_charge_e": 1.88}, "Mg": {"coordination": 4.8, "bond_A": 2.095, "bader_charge_e": 1.7}, "N": {"coordination": 4.4, "bond_A": 1.984, "bader_charge_e": -2.34}}}, "r²SCAN": {"a_A": 3.405, "c_A": 4.258}, "PBEsol": {"a_A": 3.409, "c_A": 4.24}, "LDA": {"a_A": 3.382, "c_A": 4.201}, "gap_eV": {"r²SCAN+rVV10": 2.25, "r²SCAN": 2.26, "PBEsol": 1.86, "LDA": 1.81, "HSE06": 3.11}, "last_filled_and_first_empty_levels'_shifts_from_the_wurtzite_phase_eV": {"HSE06": [0.8, -0.08]}}, "rock salt": {"search": "PET-MAD relaxed 51 starts, of which 51 kept this phase, and r²SCAN+rVV10 refined 2.", "r²SCAN+rVV10": {"a_A": 4.178, "volume_per_cation_site_A3": 18.23, "by_element": {"Al": {"coordination": 5.8, "bond_A": 2.052, "bader_charge_e": 2.53}, "Sc": {"coordination": 5.9, "bond_A": 2.155, "bader_charge_e": 1.89}, "Mg": {"coordination": 5.8, "bond_A": 2.146, "bader_charge_e": 1.71}, "Si": {"coordination": 5.8, "bond_A": 1.967, "bader_charge_e": 3.08}, "N": {"coordination": 5.7, "bond_A": 2.069, "bader_charge_e": -2.35}}}, "r²SCAN": {"a_A": 4.184}, "PBEsol": {"a_A": 4.179}, "LDA": {"a_A": 4.143}, "gap_eV": {"r²SCAN+rVV10": 2.1, "r²SCAN": 2.12, "PBEsol": 1.64, "LDA": 1.58, "HSE06": 2.95}, "last_filled_and_first_empty_levels'_shifts_from_the_wurtzite_phase_eV": {"HSE06": [0.71, -0.33]}}, "zinc blende": {"search": "PET-MAD relaxed 51 starts, of which 51 kept this phase, and r²SCAN+rVV10 refined 2.", "r²SCAN+rVV10": {"a_A": 4.498, "volume_per_cation_site_A3": 22.76, "by_element": {"Al": {"coordination": 3.9, "bond_A": 1.906, "bader_charge_e": 2.48}, "Sc": {"coordination": 3.9, "bond_A": 2.058, "bader_charge_e": 1.86}, "Mg": {"coordination": 4.0, "bond_A": 2.054, "bader_charge_e": 1.69}, "Si": {"coordination": 3.9, "bond_A": 1.782, "bader_charge_e": 3.12}, "N": {"coordination": 3.7, "bond_A": 1.923, "bader_charge_e": -2.31}}}, "r²SCAN": {"a_A": 4.505}, "PBEsol": {"a_A": 4.503}, "LDA": {"a_A": 4.466}, "gap_eV": {"r²SCAN+rVV10": 2.8, "r²SCAN": 2.83, "PBEsol": 2.34, "LDA": 2.34, "HSE06": 3.5}, "last_filled_and_first_empty_levels'_shifts_from_the_wurtzite_phase_eV": {"HSE06": [0.03, -0.46]}}}, "r²SCAN+rVV10_structure_of_the_wurtzite_phase": {"cell_A": [[9.69, 0.0, 0.0], [0.0, 11.189, 0.0], [0.0, 0.0, 9.973]], "fractional_positions": {"Al": "0.0015 0.0038 0.0022; 0.1612 0.2478 0.0009; 0.0003 0.1640 0.2507; 0.1585 0.4074 0.2465; 0.9971 0.0004 0.5014; 0.9914 0.1691 0.7530; 0.9989 0.4961 0.9966; 0.1581 0.9197 0.2586; 0.9953 0.4952 0.5041; 0.1574 0.7506 0.5092; 0.9901 0.6645 0.7494; 0.1602 0.9210 0.7489; 0.3277 0.1739 0.2623; 0.5018 0.4122 0.2611; 0.5079 0.2527 0.4999; 0.3308 0.4960 0.0054; 0.5015 0.7491 0.9948; 0.5088 0.9197 0.2581; 0.5136 0.7472 0.5052; 0.5090 0.9127 0.7482; 0.8384 0.2467 0.0010; 0.6686 0.1634 0.2587; 0.8315 0.2544 0.5031; 0.6724 0.1659 0.7518; 0.8387 0.7517 0.0002; 0.8378 0.9209 0.2536; 0.6764 0.5037 0.5033; 0.8400 0.9164 0.7514", "Si": "0.1528 0.2545 0.5028; 0.1549 0.4134 0.7544; 0.8395 0.4152 0.7590; 0.6828 0.6744 0.7596", "Sc": "0.1577 0.7514 0.9893; 0.3306 0.9984 0.0105; 0.4999 0.2543 0.0041; 0.3350 0.9926 0.4817; 0.3292 0.1617 0.7354; 0.4999 0.4193 0.7363; 0.3336 0.6757 0.2483; 0.3194 0.4971 0.4823; 0.3314 0.6686 0.7374; 0.6734 0.9955 0.9886; 0.8329 0.4130 0.2464; 0.6684 0.6694 0.2431", "Mg": "0.0039 0.6668 0.2529; 0.6758 0.0003 0.5032; 0.6656 0.5013 0.9901; 0.8387 0.7508 0.4950", "N": "0.0035 0.0055 0.1928; 0.1639 0.2457 0.1917; 0.0068 0.1716 0.4485; 0.1409 0.3973 0.4384; 0.9992 0.0090 0.6919; 0.1427 0.2654 0.6839; 0.0000 0.1680 0.9412; 0.1627 0.4122 0.9320; 0.0114 0.4918 0.1802; 0.1687 0.7672 0.1917; 0.0160 0.6509 0.4602; 0.1504 0.9098 0.4476; 0.9974 0.4869 0.7029; 0.1469 0.7564 0.7053; 0.9838 0.6524 0.9368; 0.1567 0.9286 0.9353; 0.3328 0.0070 0.2311; 0.4972 0.2470 0.2180; 0.3157 0.1905 0.4617; 0.5117 0.4175 0.4620; 0.3361 0.9805 0.6942; 0.5129 0.2418 0.6902; 0.3207 0.1720 0.9416; 0.4844 0.4225 0.9359; 0.3290 0.4838 0.2079; 0.5000 0.7673 0.1812; 0.3344 0.6805 0.4730; 0.5104 0.9023 0.4438; 0.2976 0.4859 0.6912; 0.5312 0.7428 0.6976; 0.3411 0.6568 0.9511; 0.4947 0.9058 0.9344; 0.6672 0.0037 0.2010; 0.8349 0.2349 0.1907; 0.6710 0.1784 0.4465; 0.8338 0.4166 0.4563; 0.6741 0.0004 0.7161; 0.8324 0.2632 0.6968; 0.6789 0.1756 0.9383; 0.8453 0.4067 0.9330; 0.6527 0.4907 0.1935; 0.8381 0.7637 0.1862; 0.6612 0.6578 0.4473; 0.8475 0.9241 0.4380; 0.6992 0.5129 0.7057; 0.8292 0.7490 0.7053; 0.6710 0.6796 0.9350; 0.8553 0.9110 0.9395"}}, "run_times": ["one phase's search with PET-MAD, and its r²SCAN+rVV10 relaxations in our DFT code, 6 runs (96 atoms): 140 to 289 s each on 8 vCPUs (AMD EPYC, AMD EPYC 9755, Intel Xeon).", "one route's r²SCAN+rVV10 relaxations and elastic bands in our DFT code, with starts and steps from PET-MAD (96 atoms): 651 s on 8 vCPUs (AMD EPYC 9755).", "r²SCAN+rVV10 single points in our DFT code, with a search for lower electronic states and Bader charges (96 atoms): 669 s on 8 vCPUs (AMD EPYC 9755).", "the phases, bands and saddle relaxed again in r²SCAN, in our DFT code, with steps from PET-MAD (96 atoms): 501 s on 8 vCPUs (AMD EPYC 9755).", "r²SCAN single points in our DFT code, with a search for lower electronic states (96 atoms): 352 s on 8 vCPUs (AMD EPYC 9755).", "the phases, bands and saddle relaxed again in PBEsol, in our DFT code, with steps from PET-MAD (96 atoms): 415 s on 8 vCPUs (AMD EPYC 9755).", "PBEsol single points in our DFT code, with a search for lower electronic states (96 atoms): 78 s on 8 vCPUs (AMD EPYC 9755).", "the phases, bands and saddle relaxed again in LDA, in our DFT code, with steps from PET-MAD (96 atoms): 521 s on 8 vCPUs (AMD EPYC 9755).", "LDA single points in our DFT code, with a search for lower electronic states (96 atoms): 67 s on 8 vCPUs (AMD EPYC 9755).", "HSE06 single points in our DFT code, with a search for lower electronic states (96 atoms): 36 s on one H100."]}